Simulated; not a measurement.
{"formula": "ZrP2Se6", "space_group": "R3", "property": "dielectric response", "method": {"name": "r²SCAN perturbation theory for the field, and r²SCAN+rVV10 finite displacements for the vibrations, at 0 K", "program": "dft", "known_error": "In our tests against measurements, in r²SCAN, electronic permittivities over 5, in transition metals' compounds, were typically 16% too high (12 crystals), and static ones under 20 in those compounds were 13% off (10, mostly measured at room temperature)."}, "notes": ["The indices and the reflectance, at normal incidence, hold well below the gap and above the vibrations, and the polarisability is by Clausius and Mossotti's relation. A single permittivity is a mean over directions, and the single index and the reflectance follow from the mean electronic permittivity. The principal indices are listed lowest first, and the birefringence is their spread.", "Tensors have x along a and y in the plane of a and b, and a Born tensor is that of the atom at its site's listed position, with a row for each direction of the field. An element's sites are numbered in the structure's order.", "The listed frequencies are harmonic, at Γ and transverse, with each degenerate set given once. Stability away from Γ wasn't calculated.", "The static permittivity is for a cell that keeps its shape, so it leaves out any part from a piezoelectric strain.", "The remaining notes are on the crystal's structure and ground state.", "The gap in r²SCAN+rVV10 is typically 20 to 30% too narrow, by our tests."], "structure": {"cell": {"a": 6.484, "c": 20.136}, "sites": [["Zr", "3a", 0, 0, 0], ["P", "3a", 0, 0, 0.2771], ["P", "3a", 0, 0, 0.387], ["Se", "9b", 0.0028, 0.3598, 0.752], ["Se", "9b", 0.0066, 0.6397, 0.5794]], "relaxed_in": "r²SCAN+rVV10", "starting_structure": "a calculated one from the Alexandria database"}, "values": {"static_permittivity": 10.4, "electronic_permittivity": 7.47, "ionic_permittivity": 2.95, "refractive_index": 2.73, "principal_refractive_indices": [2.341, 2.91, 2.91], "birefringence": 0.569, "reflectance_below_the_gap": 0.216, "electronic_polarisability_Å3_per_formula_unit": 39.9, "static_permittivity_tensor": [[12.6, 0, 0], [0, 12.6, 0], [0, 0, 6.0]], "electronic_permittivity_tensor": [[8.47, 0, 0], [0, 8.47, 0], [0, 0, 5.48]], "born_charges_e": [{"site": "Zr", "mean": 4.06, "tensor": [[4.62, -0.03, 0], [0.03, 4.62, 0], [0, 0, 2.95]]}, {"site": "P1", "mean": 2.21, "tensor": [[3.08, 1.46, 0], [-1.46, 3.08, 0], [0, 0, 0.47]]}, {"site": "P2", "mean": 2.19, "tensor": [[3.15, -1.41, 0], [1.41, 3.15, 0], [0, 0, 0.28]]}, {"site": "Se1", "mean": -1.41, "tensor": [[-2.06, -0.83, 0.45], [-1.0, -1.6, 0.52], [0.13, 0.38, -0.56]]}, {"site": "Se2", "mean": -1.42, "tensor": [[-2.45, -0.7, -0.67], [-0.51, -1.12, -0.24], [-0.32, 0.07, -0.67]]}], "infrared_active_frequencies_cm-1": [62, 65, 76, 98, 118, 136, 144, 165, 169, 205, 223, 241, 315, 435, 439, 498], "permittivity_that_each_adds": [0.01, 0.0, 0.0, 0.32, 0.21, 0.03, 0.09, 0.0, 0.0, 1.62, 0.0, 0.08, 0.04, 0.41, 0.13, 0.0], "other_optical_frequencies_cm-1": [], "highest_polar_longitudinal_frequency_cm-1": 498}, "ground_state": {"method": "r²SCAN+rVV10", "program": "dft", "energy_above_hull_meV_per_atom": 0, "magnetic_order": "none"}, "notes_on_the_results": {"notes": ["Of the 2.95 that the ions add to the mean permittivity, 1.62 comes from the vibration at 205 cm⁻¹ (kinetic energy 56% Zr and 44% Se), 0.41 from that at 435 cm⁻¹ (80% P and 19% Se) and 0.32 from that at 98 cm⁻¹ (88% Se and 12% Zr). The polar vibrations' mean frequency, weighted by what each adds and taken over inverse squares, is 173 cm⁻¹. That leaves out those under 98 cm⁻¹, which together add only 0.02.", "The lowest optical vibration's kinetic energy is 90% Se and 10% Zr, and the highest one's 97% P."]}, "run_times": {"this_property": ["r²SCAN+rVV10 finite-difference Γ-point phonons with their ground state (9 atoms, 81 k-points): 5.0 min on 4 vCPUs (Intel Xeon 6975P-C).", "r²SCAN DFPT permittivity and Born charges with their ground state (9 atoms, 81 k-points, further k-points of its own for the field's response): 52 s on 4 vCPUs (Intel Xeon Platinum 8259CL).", "Together these used 24 vCPU-minutes."]}}